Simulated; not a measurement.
{"formula": "Zr3Ni2", "space_group": "Immm", "property": "orbital make-up of the electronic states", "method": {"name": "r²SCAN, with Löwdin's projections of the states", "program": "our DFT code", "known_error": "In our tests on 61 crystals, our DFT code and VASP agreed within 0.05 eV on a centre and 1 point on a share nine times in ten, but another choice of orbitals often changes a share by 10 to 60% of itself, and typically moves a centre by 0.1 eV, or by 0.3 for an early metal's d and 0.7 for a metal's p."}, "notes": ["Our DFT code projects the states on free atoms' orbitals, made orthogonal by Löwdin's method, and our own script averages over energy, so counts and shares are approximate.", "A shell's centre is the mean energy of the middle 80% of its filled states, over all its element's atoms, and its marks are the means around their 10% and 90% points. Its count includes its share of the bonds, so a formally empty shell has one too.", "Energies are from the Fermi level, and states are counted down to −12 eV, or −17 for Zr 4d. A shell may have gaps between its marks, so its centre is a mean and needn't be a level. Weight in a distant band can pull a mark far out, and the centre too.", "Densities of states are of both spins, and are converged to about 5%, except beside narrow peaks and in dips. Those at the Fermi level are averaged over about 0.1 eV, so beside a steep edge they take in its tail.", "The rest of the states lies in shells that aren't named, such as most elements' outer s, or in no orbital, as between the atoms. Most metals' empty p shells aren't projected on, so their neighbours' counts and shares take in part of that weight."], "caution": "The crystal's structure or ground state is in some doubt; see the notes after the results.", "values": {"filled_shells": {"Zr 4d": {"electrons_per_atom": 3.2, "centre_eV": -1.89, "lower_mark_eV": -3.8, "upper_mark_eV": -0.3}, "Ni 3d": {"electrons_per_atom": 8.8, "centre_eV": -2.52, "lower_mark_eV": -3.5, "upper_mark_eV": -1.4}}, "states_at_the_fermi_level_per_eV_per_atom": 0.86, "mean_states_per_eV_per_atom_in_ranges_from_the_fermi_level": {"−1.5 to 0 eV": 0.92, "−0.3 to 0 eV": 0.94, "0 to 0.3 eV": 0.98, "0 to 1.5 eV": 1.0}, "shares_at_the_fermi_level_percent": {"Zr 4d": 65, "Ni 3d": 17, "the rest": 18}, "states_at_the_fermi_level_per_eV_per_atom_of_its_element": {"Zr 4d": 0.94, "Ni 3d": 0.36}}, "structure": {"cell": {"a": 3.393, "b": 6.121, "c": 8.747}, "sites": [["Zr", "2a", 0, 0, 0], ["Zr", "4j", 0.5, 0, 0.3021], ["Ni", "4h", 0, 0.1963, 0.5]], "relaxed_in": "r²SCAN", "starting_structure": "a calculated one from the Alexandria database"}, "ground_state": {"method": "r²SCAN", "program": "our DFT code", "energy_above_hull_meV_per_atom": 88, "magnetic_order": "none"}, "notes_on_the_results": {"notes": ["Within 1.5 eV of the Fermi level the density of states, per eV and atom and averaged over about 0.1 eV, is highest (1.31) at +0.75 eV. Within 1.5 eV of the Fermi level it is lowest (0.66) at −1.45 eV.", "The remaining notes are on the crystal's structure and ground state.", "Another structure of this formula, one from OQMD in space group P4/mbm, lies 30 meV per atom below the crystal."]}, "run_times": {"this_property": ["Our DFT code, r²SCAN single point with density of states (5 atoms, 12×12×12 k-mesh, 22×22×22 k-mesh for the density of states): 47 s on 16 vCPUs (Intel Xeon)."]}}